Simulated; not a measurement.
{"formula": "AgMg5O6", "space_group": "C2/m", "property": "refractive index and optical absorption", "method": {"name": "r²SCAN by independent particles, moved to HSE06's gap, without excitons, local fields, phonons or spin–orbit coupling", "program": "dft", "known_error": "We have no test on magnets, and in our tests on 54 other crystals with direct gaps over 1.2 eV, it missed the refractive index measured below the gap by 3% on average."}, "notes": ["The onsets share the error of HSE06's gap. We have no test on such magnets, and in our tests on 44 magnetic insulators of 3d metals HSE06 missed the measured gap by 0.7 eV on average.", "The remaining notes are on the crystal's structure and ground state.", "r²SCAN can choose the wrong magnetic order, or give one to a crystal that really has none."], "caution": "Some of these results are doubtful; see the notes after them.", "values": {"refractive_index_at_long_wavelengths": 2.01, "electronic_permittivity": 4.04, "refractive_index_at_589_nm": 2.59, "refractive_index_at_589_nm_by_polarisation": {"at 33° from a": 1.94, "along b": 2.33, "at 56° from c": 3.31}, "birefringence_at_long_wavelengths": 0.381, "birefringence_at_589_nm": 1.374, "abbe_number": null, "onset_of_direct_absorption_at_1_per_μm_eV": 2.17, "onset_above_band_gap_eV": 0.07, "onset_of_direct_absorption_at_10_per_μm_eV": 2.19, "direct_absorption_at_589_nm_per_μm": 0, "efficiency_of_an_ideal_solar_cell_0.5_μm_thick_by_direct_absorption_percent": 13.4}, "structure": {"cell": {"a": 5.367, "b": 8.988, "c": 5.362, "beta": 112.58}, "sites": [["Ag", "2a", 0, 0, 0], ["Mg", "2d", 0, 0.5, 0.5], ["Mg", "4g", 0, 0.3361, 0], ["Mg", "4h", 0, 0.162, 0.5], ["O", "4i", 0.2742, 0, 0.7247], ["O", "8j", 0.2441, 0.3245, 0.7467]], "relaxed_in": "r²SCAN", "starting_structure": "a calculated one from the Alexandria database"}, "ground_state": {"method": "r²SCAN", "program": "dft", "energy_above_hull_meV_per_atom": 86, "magnetic_order": "antiferromagnetic"}, "notes_on_the_results": {"notes": ["Every transition is moved up by 1.28 eV, which makes the least direct gap 2.17 eV, as in HSE06. The band gap in HSE06 is 2.10 eV, and without phonons nothing is absorbed between the two.", "The transition across r²SCAN's least direct gap is weak: its Kane energy 2|p|²/m is 0.02 eV, as a mean over polarisations. No transition at that point up to 3.0 eV higher has a mean Kane energy of 1 eV. But absorption is strong just above that gap, so the transition across the least direct gap doesn't describe the edge.", "Up to 9 eV, the mean ε₂, smoothed by 0.1 eV, has peaks of 4.3 at 2.3 eV and 3.4 at 3.9 eV.", "The mean index doesn't rise from 656 nm to 486, where it is 2.26 and 1.55, so it has no Abbe number.", "Sunlight (AM1.5G) offers 12.5 mA/cm² above the band gap of 2.10 eV, of which a film 500 nm thick on a mirror, with no reflection at its front, absorbs 8.2 by direct transitions. With only the radiative loss of a perfect absorber with that gap, a film's efficiency would be 13.4%. That is as uncertain as the absorption near the edge.", "The shift exceeds the gap that it corrects, so the strength of the absorption near the edge is uncertain. Where that absorption is strong, the index is uncertain too, even at long wavelengths. In a magnet one shift for all transitions is crude, and those within an ion's own shell, which colour many such crystals, are missing.", "The remaining notes are on the crystal's structure and ground state.", "Without a U, the gap in r²SCAN of a compound with moments on an open d shell can be several times too narrow."]}, "run_times": {"this_property": ["HSE06 single point with band energies (24 atoms, 32 k-points, bands at 8 k-points, spin-polarised): 50 s on 16 vCPUs (AMD EPYC).", "r²SCAN single point with independent-particle optics (24 atoms, 196 k-points, 164 bands, k·p interpolation between the k-points, spin-polarised): 65 s on 16 vCPUs (AMD EPYC).", "r²SCAN single point with independent-particle optics (24 atoms, 196 k-points, 1 k-point for the optics, 30 empty bands, spin-polarised): 46 s on 16 vCPUs (AMD EPYC).", "Together these used 43 vCPU-minutes."]}}